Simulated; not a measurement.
{"formula": "CaMgSi", "space_group": "Pnma", "property": "lattice thermal conductivity", "of": {"temperature_K": 600}, "method": {"name": "the phonons' Boltzmann equation with three-phonon, four-phonon and isotope scattering, and wave-like tunnelling between branches, on forces from r²SCAN", "program": "The DFT code, phono3py 4.13 and FourPhonon 1.3, with our own scripts for the force constants", "known_error": "In our test of r²SCAN near 300 K on 44 crystals that are bonded in three dimensions, it lay typically 13% above single crystals' measured values and 50% above polycrystals', and one in ten was off by a factor of 2."}, "notes": ["The conductivity is a mean over directions, for the perfect lattice as it is at 0 K, whether or not that survives to this temperature.", "The force constants were fitted to the forces in 118 randomly displaced supercells, without the long-range forces of Born charges, for which the crystal's gap in r²SCAN is too narrow.", "The strongest bonds set the cubic forces' share, which says little of a loosely held atom.", "The carriers' medians are weighted by the heat that each mode carries, and that of the free path needn't be the product of the other two. These medians follow whichever modes still carry the heat, so more scattering can raise them.", "Branches are counted from the lowest at each wavevector.", "The phonons' mesh has 637 wavevectors, and a listed mode's share of the heat is that of all its equivalent wavevectors together. The modes nearest Γ also stand for the longer waves that the mesh misses, so their shares, and those of the lowest frequencies, depend on the mesh.", "Tunnelling between branches is in the conductivity, and is left out of the shares of the heat and of the medians.", "The grains' walls are taken to scatter every phonon. The values by axis within one grain have the bulk crystal's tunnelling.", "Wavevectors q are in the reciprocal axes of the conventional cell."], "caution": "The crystal's structure or ground state is in some doubt; see the notes after the results.", "structure": {"cell": {"a": 7.473, "b": 4.426, "c": 8.272}, "sites": [["Ca", "4c", 0.0189, 0.25, 0.1811], ["Mg", "4c", 0.1435, 0.25, 0.5639], ["Si", "4c", 0.271, 0.25, 0.8861]], "relaxed_in": "r²SCAN", "starting_structure": "a measured one from the Crystallography Open Database"}, "values": {"conductivity_W_per_m_K": 2.8, "conductivity_by_axis_W_per_m_K": {"a": 2.9, "b": 2.9, "c": 2.7}, "isotopically_pure_conductivity_W_per_m_K": 2.9, "conductivity_in_100_nm_grains_W_per_m_K": 2.4, "conductivity_by_axis_within_one_100_nm_grain_W_per_m_K": {"a": 2.4, "b": 2.5, "c": 2.4}, "frequency_below_which_heat_is_carried_in_100_nm_grains_cm-1": {"50%": 98, "90%": 208}, "percent_of_heat_by_the_lowest_three_branches_in_100_nm_grains": 61, "lattice_thermal_diffusivity_mm2_per_s": 1.6, "isochoric_heat_capacity_MJ_per_m3_K": 1.78, "heat_carriers": {"median_free_path_nm": 11, "median_speed_km_per_s": 3.6, "median_lifetime_ps": 2.9, "percent_of_heat_capacity_that_carries_half_the_heat": 1.6}, "frequency_below_which_heat_is_carried_cm-1": {"50%": 89, "90%": 202}, "percent_of_heat_by_frequency_cm-1": {"0 to 50": 20, "50 to 75": 20, "75 to 100": 18, "100 to 125": 13, "125 to 150": 7, "150 to 175": 5, "175 to 200": 6, "200 to 225": 5, "225 to 250": 3, "over 250": 3}, "percent_of_heat_by_branch": {"1": 21, "2": 20, "3": 25, "4": 4, "5": 3, "6": 1, "7 to 36": 25}, "modes_that_carry_the_most_heat": [{"branch": 3, "at": "q = (0, 1/13, 0)", "equivalent_wavevectors": 2, "frequency_cm-1": 40, "speed_km_per_s": 6.8, "lifetime_ps": 18, "percent_of_heat": 2.7}, {"branch": 3, "at": "q = (1/7, 1/13, 1/7)", "equivalent_wavevectors": 8, "frequency_cm-1": 72, "speed_km_per_s": 6.7, "lifetime_ps": 4.4, "percent_of_heat": 2.1}, {"branch": 3, "at": "q = (1/7, 0, 0)", "equivalent_wavevectors": 2, "frequency_cm-1": 45, "speed_km_per_s": 7.0, "lifetime_ps": 10, "percent_of_heat": 2.0}, {"branch": 3, "at": "q = (1/7, 0, 1/7)", "equivalent_wavevectors": 4, "frequency_cm-1": 57, "speed_km_per_s": 6.5, "lifetime_ps": 7.5, "percent_of_heat": 1.9}, {"branch": 3, "at": "q = (0, 1/13, 1/7)", "equivalent_wavevectors": 4, "frequency_cm-1": 59, "speed_km_per_s": 7.1, "lifetime_ps": 6.4, "percent_of_heat": 1.9}, {"branch": 3, "at": "q = (0, 0, 1/7)", "equivalent_wavevectors": 2, "frequency_cm-1": 37, "speed_km_per_s": 6.3, "lifetime_ps": 13, "percent_of_heat": 1.6}, {"branch": 3, "at": "q = (1/7, 1/13, 0)", "equivalent_wavevectors": 4, "frequency_cm-1": 60, "speed_km_per_s": 6.8, "lifetime_ps": 5.8, "percent_of_heat": 1.6}, {"branch": 1, "at": "q = (1/7, 1/13, 0)", "equivalent_wavevectors": 4, "frequency_cm-1": 38, "speed_km_per_s": 4.2, "lifetime_ps": 13, "percent_of_heat": 1.5}], "heat_capacity_weighted_anharmonic_linewidth_percent_of_frequency": 2.4, "cubic_forces_at_classical_thermal_displacements_percent_of_harmonic": 25, "four_phonon_percent_of_heat_carrying_phonons_scattering": 12, "tunnelling_percent_of_conductivity": 11}, "ground_state": {"method": "r²SCAN", "program": "dft", "energy_above_hull_meV_per_atom": 0, "magnetic_order": "none"}, "notes_on_the_results": {"notes": ["The conductivity would be 15% higher without four-phonon scattering, and 1% lower in the relaxation-time approximation.", "Our own correction for the longest sound waves, which phono3py's mesh samples poorly, gives 9% of the conductivity.", "Tunnelling isn't calculated again for the mean values without four-phonon scattering, with one isotope of each element and in grains, but is held at 0.32 W/(m K).", "By the fitted force constants, the lowest optical mode at Γ is 126 cm⁻¹, with 60% of its kinetic energy on Ca, 25% on Si and 14% on Mg; and the lowest mode of the waves that double the cell, at q = (0, 0, 1/2), is 79 cm⁻¹, moving the atoms mostly along a, with 49% of its kinetic energy on Ca, 26% on Si and 25% on Mg.", "A separate calculation of its harmonic spectrum, by frozen waves, found no imaginary mode at its own wavevectors.", "The remaining notes are on the crystal's structure and ground state.", "Learned potentials relaxed some other structures of this formula and put them higher, and DFT didn't calculate them, so one may still be lower.", "In r²SCAN, a gap as narrow as this crystal's is often half the real one, or less."]}, "run_times": {"this_property": ["Drawing of randomly displaced supercells: 2 s on 4 vCPUs (AMD EPYC).", "r²SCAN single point, 122 runs: from 13 s (48 atoms, 12 k-points) to 51 s (48 atoms, 36 k-points) on 16 vCPUs, summing to 55 min.", "phono3py and FourPhonon, phonon Boltzmann transport with three-phonon scattering and randomly sampled four-phonon processes, after a fit of force constants to given forces (12 atoms, 637 three-phonon q-points): 2.4 min on 16 vCPUs (Intel Xeon).", "Together these used 15 vCPU-hours."]}}